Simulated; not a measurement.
{"step": "RhCl3* + H* → RhCl2* + HCl*", "face": "MnP-type RhSi(011)", "about": "Part of a network of reactions for the thermal atomic layer deposition of RhSi on itself. The slab was cut from the crystal at rev-vdW-DF2's lattice (a = 5.570, b = 3.107, c = 6.393 Å), and is 7.0 Å thick, with its lowest 50% of atoms held and Si outermost. In rev-vdW-DF2 it had the lowest surface energy of 38 endings of 9 low-index faces that aren't polar, each in its smallest cell, at chemical potentials midway between those of the film's equilibria with its two neighbouring solids. In rev-vdW-DF2's tests of this slab with Cl, CO and an adatom, a finer k-mesh than the energies' moved an energy of adsorption by up to 0.02 eV (1.2%), and more held layers by 0.05 eV (3.8%), where the percentages are of those energies' mean size. The film is taken to be this form of the crystal, though it may grow in another, or be amorphous.", "method": "Plane-wave PAW DFT in our DFT code. rev-vdW-DF2 made the structures and vibrations, from starts that learned potentials proposed, and r²SCAN+rVV10, optB88-vdW and RPBE are single points on those structures. optB88-vdW is close kin to rev-vdW-DF2, so their agreement shows little, and RPBE has no dispersion, so it binds large fragments too weakly. A star marks what is adsorbed. Each fragment is alone in its cell on a clean face, where a film that grows is crowded and rough. Energies are electronic, with no zero-point energy unless they say so. The slab is Rh48Si48, with its lowest 48 atoms held, in a cell of 1.58 nm² by 25 Å, with a dipole correction. Its k-mesh is 2×2 shifted for structures and 2×2 shifted for energies, which are extrapolated from a Gaussian smearing of 0.2 eV. Each energy had a search for lower electronic states. rev-vdW-DF2's also tested for a magnet, and the other methods have spin only where it found one. Wavenumbers are with the slab held still, so by the reduced mass the stretch of a bond to one of its atoms is too low, by up to about half where that atom is much the lighter. Reactants and products are each at their lowest found, and apart, from runs that aren't among those timed here. For a metal complex that any cycle doses, a whole silane, H2, O2, O3 and N2O, that is only among the forms in which it lands from the gas. Atoms count as bonded within 1.22 times the sum of their covalent radii plus 0.1 Å, and hollows of different stacking aren't told apart.", "search": "The learned potential PET-MAD began 18 scans and 40 guesses with the bonds half made, and refined the lowest, which it also tried at 24 other places. Another learned potential climbed from 32 copies of the lowest tops. DFT tried 2 of the lowest paths, and a lower one may exist. Moves between sites and conformers are taken to be faster than the step. One calculator jumped between all these structures, which is the likely cause of any warning on its trajectory's energy.", "known_errors": ["Against 15 barriers of small molecules on Ru, Rh, Ir and NiAl, derived from measurements (three are those of functionals that match molecular beams, one of them RPBE), the mean absolute error was 0.41 eV (46% of the mean size) in rev-vdW-DF2, 0.50 (55%) in r²SCAN+rVV10, 0.35 (39%) in optB88-vdW and 0.16 (18%) in RPBE. On average rev-vdW-DF2 put the 7 from the gas 0.56 eV (77%) too low, the 5 splittings on the surface 0.29 eV (31%) too low and the 3 recombinations 0.28 eV (22%) too high. In rev-vdW-DF2, 29 differences between them of over 0.2 eV (0.87 on average) were 58% off, and 86% had the right sign. So rev-vdW-DF2 missed our pass mark (0.2 eV and 25%, with differences under 50% off and 85% right in sign). RPBE met it. Trends between faces are barely tested. No measured case had a halogen, a precursor or a large ligand, or was on Mo or a silicide.", "In all 26 whole reactions that were checked against tabulated enthalpies (of metal halides, carbonyls and RuO₄), all four methods put the way from the gaseous precursor to the film too far uphill, by a mean 1.6 to 1.9 eV a molecule (47% to 57% of the mean size). Their spread doesn't show this error, and how it's shared among the steps is unknown.", "A random 162 steps were searched again on PET-MAD alone, about three times as hard and from another seed. In rev-vdW-DF2 its top was over 0.1 eV lower (about 14% of a typical barrier) in 24, and that much higher in 11. Only 10 of the lower ones were converged saddles that lead to the products, and those were at most 0.5 eV lower.", "As a test of the program alone, VASP made r²SCAN+rVV10 single points on the same structures for 1099 steps of smaller fragments without spin. Its barriers differed from our DFT code's by a mean 0.004 eV (0.6% of their mean size), and by at most 0.03."], "outcome": "The top is a saddle that was converged on DFT's forces, with a negative curvature along its mode. DFT relaxations from its two sides gave the structures before and after it. Those could stop at 0.05 eV/Å, so either may be a shelf and no true minimum. It's the highest point of a path of several stages, not all of which DFT followed.", "top_above_the_reactants_eV": {"rev-vdW-DF2": 0.82, "r²SCAN+rVV10": 0.89, "optB88-vdW": 0.93, "RPBE": 0.88, "range": "0.11 eV, 13% of their mean size (0.11 eV without RPBE)"}, "reaction_energy_eV": {"rev-vdW-DF2": 0.45, "r²SCAN+rVV10": 0.58, "optB88-vdW": 0.56, "RPBE": 0.52, "range": "0.13 eV, 25% of their mean size (0.13 eV without RPBE)", "signs": "agree"}, "rates": {"about": "By transition-state theory, at kT/h over the highest in free energy of the top and the two sides, with no tunnelling, diffusion or count of equivalent paths. Where two fragments meet, a constant is per site, and is to be multiplied by both coverages. The adsorbate's atoms vibrate harmonically on a rigid slab, with imaginary modes and those under 50 cm⁻¹ raised to that, which understates the entropy of what is loosely bound.", "°C": [200, 300, 400], "forward": {"rev-vdW-DF2_zero_point_change_to_the_top_eV": -0.12, "rev-vdW-DF2_prefactor_over_the_top_at_300_°C_per_s": "1.4e+13", "log10_rate_constant_per_s": {"rev-vdW-DF2": [5.6, 7.0, 8.0], "r²SCAN+rVV10": [4.8, 6.4, 7.4], "optB88-vdW": [4.4, 6.0, 7.1], "RPBE": [4.9, 6.4, 7.5], "range": [1.2, 1.0, 0.9], "range_without_RPBE": [1.2, 1.0, 0.9]}}, "backward": {"rev-vdW-DF2_zero_point_change_to_the_top_eV": -0.08, "rev-vdW-DF2_prefactor_over_the_top_at_300_°C_per_s": "8.5e+11", "log10_rate_constant_per_s": {"rev-vdW-DF2": [8.8, 9.4, 9.8], "r²SCAN+rVV10": [9.5, 10.0, 10.3], "optB88-vdW": [8.8, 9.4, 9.8], "RPBE": [8.9, 9.4, 9.8], "range": [0.7, 0.6, 0.5], "range_without_RPBE": [0.7, 0.6, 0.5]}}}, "in_rev-vdW-DF2": {"apart": {"RhCl3*": "Rh to 2 Rh and 2 Si; Cl to 1 Rh (×2); Cl to 1 Si", "H*": "H to 1 Si", "RhCl2*": "Rh to 4 Rh and 2 Si; Cl to 1 Rh (×2)", "HCl*": "no bond to the slab"}, "along_the_path": {"before": {"eV_against_the_top_on_the_structures_mesh": -0.6, "parting_Rh1–Cl4_Å": 2.31, "forming_Cl4–H5_Å": 2.78, "bonded": "Rh to 2 Rh and 2 Si; Cl to 1 Rh; Cl to 1 Si; H to 2 Rh"}, "top": {"eV_against_the_top_on_the_structures_mesh": 0.0, "parting_Rh1–Cl4_Å": 2.48, "forming_Cl4–H5_Å": 1.52, "bonded": "Rh to 2 Rh and 2 Si; Cl to 1 Rh; Cl to 1 Si; H to 1 Rh"}, "after": {"eV_against_the_top_on_the_structures_mesh": -0.17, "parting_Rh1–Cl4_Å": 2.54, "forming_Cl4–H5_Å": 1.3, "bonded": "Rh to 2 Rh and 2 Si; Cl to 1 Rh; Cl to 1 Si"}}, "at_the_top": {"bonds_to_the_slab_Å": {"Rh1–Si(s)": [2.23, 2.55], "Rh1–Rh(s)": [2.8, 2.83], "Cl2–Rh(s)": [2.72], "Cl3–Si(s)": [2.18], "H5–Rh(s)": [1.93]}, "own_bonds_Å": {"Rh1–Cl2": 2.34, "Rh1–Cl3": 2.69, "Rh1–Cl4": 2.48, "Cl4–H5": 1.52}, "bader_charge_e": -1.39, "bader_charges_e": {"Rh1": -0.12, "Cl2": -0.45, "Cl3": -0.67, "Cl4": -0.34, "H5": 0.19}, "work_function_eV": {"clean": 4.84, "with_it": 5.19}, "d_band_centre_of_the_bonded_atoms_when_clean_eV": -2.07, "largest_move_of_a_slab_atom_Å": 0.29, "wavenumbers_cm-1": "262i 53 71 79 84 115 116 128 144 202 257 274 330 499 784", "structure_Å": "Rh1 0.00 0.00 1.69; Cl2 2.03 -1.15 1.84; Cl3 0.81 2.47 2.40; Cl4 -2.22 0.84 2.43; H5 -2.43 1.45 1.05; Rh(s) 1.10 -0.10 -0.88; Rh(s) -1.49 0.89 -0.54; Si(s) -0.84 -1.39 0.16; Si(s) 0.56 2.05 0.28; Rh(s) 3.19 -2.07 -0.44"}}, "run_times": ["a search for a fragment's poses with the learned potential PET-MAD (100 atoms): 780 s on 16 vCPUs (AMD EPYC).", "a search for a step's saddles with the learned potential PET-MAD (101 atoms): 2,993 s on 16 vCPUs (Intel Xeon).", "rev-vdW-DF2 search for a saddle and its ends in our DFT code, with the learned potential PET-MAD choosing the steps (101 atoms): 2,084 s on 16 vCPUs (Intel Xeon).", "rev-vdW-DF2 relaxation of a slab in our DFT code (96 atoms): 34 s on 16 vCPUs (AMD EPYC).", "rev-vdW-DF2 single point on a slab in our DFT code, with a search for lower electronic states, 3 runs (96 to 101 atoms): 30 to 270 s each on 16 vCPUs (AMD EPYC).", "r²SCAN+rVV10 single point on a slab in our DFT code, with a search for lower electronic states, 2 runs (96 to 101 atoms): 138 to 494 s each on 16 vCPUs (AMD EPYC, Intel Xeon).", "optB88-vdW single point on a slab in our DFT code, with a search for lower electronic states, 2 runs (96 to 101 atoms): 26 to 52 s each on 16 vCPUs (AMD EPYC, Intel Xeon).", "RPBE single point on a slab in our DFT code, with a search for lower electronic states, 2 runs (96 to 101 atoms): 19 to 29 s each on 16 vCPUs (AMD EPYC).", "searches for saddles and their ends with a learned potential, and not DFT (101 atoms): 38 s on one shared H100.", "rev-vdW-DF2 force constants of an adsorbate by finite differences in our DFT code (101 atoms): 817 s on 16 vCPUs (AMD EPYC)."]}